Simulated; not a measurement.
{"material": "amorphous In₆₀Al₄₀ oxide", "nominal_atomic_percent": {"Al": 16.0, "In": 24.0, "O": 60.0}, "how_its_cells_were_made": "The learned potential PET-MAD-S 1.6 cooled 6 melts of about 100 atoms (starting temperature 3200 to 3800 K) at 70 to 83 K/ps, with its pressure corrected to DFT's, to 45% of their starting temperature, and then to 300 K in a few ps. VASP, in r²SCAN+rVV10 without spin, then relaxed each glass's atoms and volume at 0 K. Springs kept the hot anions from pairing. So fast a quench leaves more disorder than a real glass has, and the composition may really crystallise or unmix.", "cell": "Number 2 of 6. One cell's values scatter about the glass's.", "atoms_in_the_cell": {"Al": 16, "In": 24, "O": 60}, "structure": {"method": "A learned potential's quench, last relaxed in r²SCAN+rVV10 by our DFT code.", "cubic_cell_side_angstrom": 10.814, "positions_angstrom": {"Al": [[10.19, 6.41, 10.68], [7.26, 1.25, 10.09], [4.66, 10.43, 7.24], [1.76, 8.02, 3.77], [7.74, 2.34, 7.24], [4.01, 8.41, 1.46], [1.26, 5.66, 5.43], [2.53, 3.19, 10.63], [10.09, 6.02, 3.19], [6.79, 7.8, 3.93], [8.98, 10.57, 8.02], [3.42, 7.52, 6.58], [7.95, 4.75, 8.78], [5.19, 3.07, 8.64], [9.61, 8.94, 2.87], [5.71, 5.08, 2.65]], "In": [[6.83, 7.92, 7.67], [0.02, 7.91, 7.7], [1.69, 5.1, 8.5], [7.65, 10.23, 5.34], [1.59, 0.12, 1.79], [6.43, 10.71, 2.29], [0.79, 3.23, 2.98], [0.51, 10.79, 5.02], [1.53, 10.8, 7.96], [9.34, 1.14, 2.18], [2.25, 8.09, 9.97], [5.56, 4.99, 5.87], [9.96, 9.87, 10.72], [5.17, 5.83, 10.25], [2.47, 5.77, 1.35], [4.07, 0.53, 10.56], [3.04, 2.66, 6.03], [10.21, 2.33, 9.68], [8.31, 4.28, 1.12], [8.74, 6.17, 5.84], [7.33, 7.79, 0.69], [4.07, 10.36, 4.53], [4.13, 2.7, 2.71], [7.61, 3.17, 4.02]], "O": [[6.25, 4.34, 9.28], [8.83, 3.29, 8.25], [0.41, 1.16, 3.26], [6.05, 9.46, 4.13], [0.12, 9.46, 1.77], [0.76, 9.32, 9.35], [4.98, 6.73, 6.81], [8.24, 10.71, 9.6], [6.47, 5.92, 1.17], [10.81, 6.23, 8.96], [2.97, 7.54, 2.59], [3.04, 9.72, 0.7], [2.36, 7.05, 5.19], [8.43, 10.15, 1.67], [4.54, 0.67, 2.86], [5.3, 3.84, 4.16], [7.28, 3.52, 6.04], [0.0, 7.63, 3.55], [8.42, 0.82, 6.69], [0.74, 5.15, 3.82], [8.73, 5.25, 4.06], [4.43, 0.94, 6.08], [7.64, 5.91, 7.5], [2.83, 1.73, 1.01], [2.11, 9.79, 3.83], [6.01, 0.77, 0.37], [4.17, 4.64, 1.84], [5.69, 8.82, 1.6], [4.52, 3.64, 7.14], [8.94, 8.87, 7.65], [2.56, 2.81, 4.02], [3.17, 4.88, 10.04], [3.85, 7.25, 0.17], [8.81, 5.24, 10.18], [6.51, 1.85, 8.52], [1.95, 4.49, 6.52], [7.58, 1.08, 3.71], [6.71, 3.61, 2.2], [1.53, 1.28, 6.33], [8.17, 7.84, 2.8], [10.7, 6.39, 6.22], [3.57, 10.51, 8.67], [10.43, 0.67, 8.45], [7.59, 7.9, 5.53], [1.06, 6.9, 0.38], [3.96, 2.44, 9.68], [6.33, 7.5, 9.63], [9.51, 9.97, 4.33], [2.41, 7.21, 8.02], [10.78, 0.99, 0.49], [9.85, 5.69, 1.53], [3.8, 9.19, 6.28], [9.22, 7.93, 10.69], [0.84, 9.41, 6.53], [8.41, 2.33, 0.1], [1.52, 3.93, 1.17], [1.24, 3.15, 9.35], [9.44, 3.13, 2.7], [5.88, 6.32, 3.92], [6.32, 9.9, 7.2]]}}, "density": {"method": "The volume that VASP's r²SCAN+rVV10 gave after the learned potential's quench.", "known_error": "It was 4% from the measured density (root mean square) in 45 oxide glasses and dense films.", "g_per_cm3": 5.45}, "thermal_conductivity": {"method": "Calculated by the harmonic theory of Allen and Feldman, in r²SCAN+rVV10 without spin, by our plane-wave PAW DFT code. That relaxed the cell's atoms again at its volume, to 0.003 eV/Å, and found its force constants by perturbation theory, at 500 eV and Γ. They were interpolated to 4×4×4 wavevectors, with the long-ranged forces of the Born charges. A mode's diffusivity sums its couplings to the others by the heat flux, and we gave that sum's delta function a Gaussian's standard deviation of 1.2 meV, which is four spacings of the lower half of the modes. The modes have Bose–Einstein statistics, and the structure is frozen at every temperature. Anharmonicity, the long free paths of sound waves, any electrons' heat and a film's interfaces are left out.", "known_error": "It usually reads low, and it failed its check on films. For about 55 bulk oxide glasses at room temperature, it gave a median 0.8 of the measured value, and 0.65 to 1.1 for eight in ten. About a quarter of those were measured as diffusivities, which we multiplied by our own heat capacities. For 19 oxide and nitride films the median was 0.8 too, but that range was 0.5 to 1.6, and it predicted the changes between one laboratory's films no better than assuming none. In–Zn and In–Ga–Zn oxides read 0.45 to 0.75, and no oxide of Hf or Zr could be checked. Other temperatures are nearly unchecked, and the cold values can be much lower still, as Si₃N₄'s was at 100 K.", "at_300_k_w_per_m_k": 0.771, "along_x_y_and_z_at_300_k_w_per_m_k": [0.781, 0.774, 0.757], "by_temperature_w_per_m_k": {"100 K": 0.403, "150 K": 0.545, "200 K": 0.646, "250 K": 0.719, "300 K": 0.771, "400 K": 0.837, "500 K": 0.874, "600 K": 0.897}}, "dielectric_response": {"method": "Perturbation theory in r²SCAN+rVV10 by our DFT code, on a shifted 2×2×2 mesh, with the ions' part from the harmonic modes at Γ. One soft mode can dominate that part in a cell.", "known_error": "These weren't themselves checked against measurements. In 356 oxide cells both constants were a median 2% above those of a method in VASP, whose static constant erred by about 25% against measured oxides. That one was 1.6 to 1.8 times too high for five of nine films with much La or Zr, and only 0.4 to 0.6 of the four highest measured constants, those of Nb₂O₅, SrTa₂O₆, LaLuO₃ and a bismuth borate.", "electronic_dielectric_constant": 3.69, "static_dielectric_constant": 12.9, "mean_born_charges_e": {"Al": 2.76, "In": 3.17, "O": -2.01}}, "run_times": ["r²SCAN+rVV10 relaxation, perturbation theory with a field and Allen–Feldman sums in our DFT code (100 atoms): 489 s on 16 vCPUs (AMD EPYC)."]}